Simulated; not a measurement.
{"formula": "Au2SeCl2", "space_group": "P-1", "property": "electric field gradients and quadrupole couplings", "method": {"name": "r²SCAN+rVV10", "program": "dft", "known_error": "These runs use's own PAW data, which differ from the ground state's."}, "notes": ["The gradients are for atoms at rest. Vzz is the tensor's principal value of largest size. A coupling is the size of eQVzz/h, for the isotope's tabulated quadrupole moment Q (Stone, IAEA, INDC(NDS)-0833, 2021). A site's number counts its element's sites in the structure's order.", "Spin–orbit coupling is left out, which can move the gradients at and beside Au. In our tests it moved some heavy elements' by next to nothing, and Bi's in Bi₂Se₃ by over half."], "caution": "Some of these results are doubtful; see the notes after them.", "values": {"sites": {"Au1": {"Vzz_1e21_V_per_m2": -20.6, "asymmetry": 0.41, "Vzz_axis": "along its bonds to Cl and Se", "isotope": "197Au", "quadrupole_coupling_size_MHz": 273, "highest_NQR_line_MHz": 140}, "Au2": {"Vzz_1e21_V_per_m2": -28.1, "asymmetry": 0.36, "Vzz_axis": "along its bonds to Cl and Se", "isotope": "197Au", "quadrupole_coupling_size_MHz": 372, "highest_NQR_line_MHz": 190}, "Se": {"Vzz_1e21_V_per_m2": 23.7, "asymmetry": 0.43}, "Cl1": {"Vzz_1e21_V_per_m2": 15.1, "asymmetry": 0.85, "isotope": "35Cl", "quadrupole_coupling_size_MHz": 29.8, "highest_NQR_line_MHz": 16.6}, "Cl2": {"Vzz_1e21_V_per_m2": -16.0, "asymmetry": 0.63, "isotope": "35Cl", "quadrupole_coupling_size_MHz": 31.5, "highest_NQR_line_MHz": 16.8}}}, "structure": {"cell": {"a": 3.655, "b": 7.216, "c": 9.129, "alpha": 84.2, "beta": 78.15, "gamma": 80.36}, "sites": [["Au", "2i", 0.0791, 0.3645, 0.3428], ["Au", "2i", 0.2341, 0.7496, 0.9927], ["Se", "2i", 0.403, 0.4962, 0.8234], ["Cl", "2i", 0.0768, 0.9722, 0.1784], ["Cl", "2i", 0.4234, 0.7686, 0.4977]], "relaxed_in": "r²SCAN+rVV10", "starting_structure": "a guess, made by putting other elements into another crystal's structure, and relaxing or resizing it with learned potentials"}, "ground_state": {"method": "r²SCAN+rVV10", "program": "dft", "energy_above_hull_meV_per_atom": 0, "magnetic_order": "none"}, "notes_on_the_results": {"notes": ["By Löwdin's projections in the DFT code, Au1's d orbitals hold 9.51 electrons, and dxy + dx²−y² − (dxz + dyz)/2 − dz² is +0.20, with z along the axis of Vzz; Au2's d orbitals hold 9.56 electrons, and dxy + dx²−y² − (dxz + dyz)/2 − dz² is +0.21, with z along the axis of Vzz. These counts move charge from anions to cations, so they compare only between sites with like neighbours, and to about 0.03 electron. A positive imbalance makes Vzz more positive, but uneven p orbitals, which aren't counted, often outweigh it.", "The gradient at Au1 and Au2 is less sure than the known error says. Those of linear gold(I) were 11 to 38% too small, and those of square-planar gold(III) up to 1.9 mm/s off, most of all where the measured one is near zero.", "Where the asymmetry is near 1, Vzz's sign and axis say little.", "The remaining notes are on the crystal's structure and ground state.", "In r²SCAN+rVV10, a gap as narrow as this crystal's is often half the real one, or less."]}, "run_times": {"this_property": ["r²SCAN+rVV10 single point with electric field gradients (10 atoms, 160 k-points): 39 s on 4 vCPUs (Intel Xeon).", "r²SCAN+rVV10 single point (10 atoms, 160 k-points): 25 s on 16 vCPUs (Intel Xeon).", "Together these used 9.3 vCPU-minutes."]}}